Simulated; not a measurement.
{"formula": "Li3Ni5OF11", "space_group": "P1", "property": "magnetic ground state among collinear orders", "method": {"name": "r²SCAN+U (U = 2.4 eV on Ni)", "program": "dft", "known_error": "On oxides and halides with a U in our tests, it told rightly whether a magnet has a net moment or is an antiferromagnet in 158 of 184, missed measured ordered moments by 0.3 μB on average, and gave an order to 10 of 11 that really have none. Its competing phases and elements may have used any of our builds. Put on one zero, their energies agreed within 0.13 meV per atom in nine of ten, but about one magnetic run in fifty ended in another state."}, "notes": ["The moments are spins alone, and a site's is that within a sphere whose radius is about 0.4 of its atom's shortest bond.", "A label such as Ni1 counts that element's sites, in the structure's order.", "In our tests on five chlorides and bromides, the gap in r²SCAN with a U was up to 1.5 eV too narrow. We have tested no fluoride, whose gap may be several eV too narrow."], "caution": "Some of these results are doubtful; see the notes after them.", "structure": {"cell": {"a": 5.087, "b": 5.441, "c": 8.806, "alpha": 74.52, "beta": 89.56, "gamma": 62.64}, "sites": [["Li", "1a", 0, 0, 0], ["Li", "1a", 0.0732, 0.86, 0.3599], ["Li", "1a", 0.5852, 0.8403, 0.8704], ["Ni", "1a", 0.2773, 0.4542, 0.7557], ["Ni", "1a", 0.3008, 0.3999, 0.0966], ["Ni", "1a", 0.5367, 0.9755, 0.4992], ["Ni", "1a", 0.7668, 0.4401, 0.2615], ["Ni", "1a", 0.8144, 0.3589, 0.5971], ["O", "1a", 0.7769, 0.1631, 0.4554], ["F", "1a", 0.2373, 0.1701, 0.2979], ["F", "1a", 0.2558, 0.1821, 0.9548], ["F", "1a", 0.2653, 0.1738, 0.6468], ["F", "1a", 0.3121, 0.6766, 0.8933], ["F", "1a", 0.3179, 0.6771, 0.204], ["F", "1a", 0.3676, 0.6717, 0.5565], ["F", "1a", 0.7193, 0.1712, 0.8034], ["F", "1a", 0.7444, 0.1855, 0.1363], ["F", "1a", 0.8289, 0.6644, 0.3983], ["F", "1a", 0.8274, 0.6591, 0.7087], ["F", "1a", 0.8568, 0.6615, 0.0602]], "relaxed_in": "r²SCAN+U (U = 2.4 eV on Ni)", "starting_structure": "a calculated one from the Alexandria database"}, "values": {"magnetic_order": "ferrimagnetic", "kind_of_order_is_decided_in_this_method": true, "net_moment_μB_per_formula_unit": 6.0, "magnetisation_T": 0.34, "site_moments_μB": {"Ni1": 1.74, "Ni2": 1.74, "Ni3": -1.68, "Ni4": 1.7, "Ni5": 1.68, "O": 0.06, "F2": 0.06, "F4": 0.06, "F5": 0.07, "F6": 0.04, "F7": 0.06, "F8": 0.07, "F11": 0.05}, "list_of_orders": [{"order": "the ground state's order (spins opposed in all of the Ni3–Ni5 pairs at 2.85 Å, none of the Ni2–Ni4 pairs at 2.91 Å, none of the Ni1–Ni2 pairs at 2.93 Å, all of the Ni3–Ni5 pairs at 3.28 Å, all of the Ni1–Ni3 pairs at 3.68 Å, all at 3.77 Å and all of the Ni3–Ni4 pairs at 3.78 Å)", "energy_meV_per_magnetic_atom": -3.6}, {"order": "spins opposed in all of the Ni3–Ni5 pairs at 2.85 Å, none of the Ni2–Ni4 pairs at 2.91 Å, all of the Ni1–Ni2 pairs at 2.93 Å, all of the Ni3–Ni5 pairs at 3.28 Å, all of the Ni1–Ni3 pairs at 3.68 Å, all at 3.77 Å and all of the Ni3–Ni4 pairs at 3.78 Å", "energy_meV_per_magnetic_atom": -3.1}, {"order": "spins opposed in all of the Ni3–Ni5 pairs at 2.85 Å, none of the Ni2–Ni4 pairs at 2.91 Å, none of the Ni1–Ni2 pairs at 2.93 Å, none of the Ni3–Ni5 pairs at 3.28 Å, none of the Ni1–Ni3 pairs at 3.68 Å, all at 3.77 Å and half of the Ni3–Ni4 pairs at 3.78 Å", "energy_meV_per_magnetic_atom": -2.7}, {"order": "parallel spins", "energy_meV_per_magnetic_atom": 0}]}, "ground_state": {"method": "r²SCAN+U", "program": "dft", "energy_above_hull_meV_per_atom": 65}, "notes_on_the_results": {"notes": ["By their coarse meshes of k-points, the list's energies can be several meV off.", "Spins are opposed in all of the Ni3–Ni5 pairs at 2.85 Å and in none of the Ni4–Ni5 pairs at 2.86 Å.", "This is the lowest state found from 41 collinear starts. The list's distances and energies, per Ni, are from rougher runs with fewer k-points, on the structure relaxed from parallel spins. With the full k-points, and relaxed only where that promised a gain, this state lies 3.6 meV per Ni below parallel spins. Relaxing this order promised next to no gain, so its structure is the one to which the parallel start relaxed. The list leaves out further states, from −2.5 up."]}}